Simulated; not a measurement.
{"material": "amorphous SiO₂/largely crystalline HfO₂ with an oxide layer of 75% Pb and 25% Ta", "family": "dipole layers between amorphous silica and largely crystalline hafnia", "design": {"dopant": "Pb", "codopant": "Ta", "share": 25}, "added_cations_1e14_per_cm2": {"Pb": 5.44, "Ta": 1.81}, "method": "Learned potentials made this structure. NEP89 quenched the two films, and PET-MAD relaxed them, and then, with every mass set to 25 u, melted the middle of the stack at 5000 K, held it at 3200 K for 4.5 ps, cooled it to 1400 K in 9 ps and then to 100 K, and relaxed it. r²SCAN at 500 eV (PAW, Γ point, dipole correction) then relaxed it for up to 12 steps, towards 0.12 eV/Å. Atoms tagged 0 stayed where the potentials put them, and those tagged 2 moved as one body. The undoped stacks' and crystalline oxides' values were calculated beforehand in the DFT code, with the same PAW files. A threshold shift is the vacuum step of a blank, which is the same stack with a layer of HfO₂, less this stack's.", "check_against_measurements": "This method missed its check: for six elements, differences between mean shifts were 0.32 V off, where 0.25 was allowed and predicting no change gives 0.44. That supports a large change's direction, and not its size. The other quantities are unchecked. No measured shift was compared for Pb.", "limits": "There is no silicon channel, gate metal or fixed charge, and the layer was put at the interface by hand. The potentials have no explicit long-range electrostatics. PET-MAD's energies favour large dipoles more than r²SCAN's do, so it probably exaggerates differences between layers. The slab's free faces can set its gap. The melt's height is fixed by an assumed volume for each oxide, which the added thickness mostly repeats.", "note": "This is one small glass. Its step scatters from glass to glass by 0.6 to 1.2 V, depending on the layer, so only the mean of many is a prediction. A state's shares are as the DFT code divides it among the atoms, and another division would give other shares.", "zero_of_the_shifts": "The blank only adds HfO₂ to HfO₂, which should shift nothing, yet its vacuum step lies 0.26 ± 0.05 V from that of the stack with no layer, for an unknown cause. So the zero of these shifts is unsure by about that much, and those from the blank were mostly more negative than the measured ones.", "threshold_shift_of_all_cells_V": {"mean": -0.718, "standard_error": 0.073, "cells": 128, "mean_from_the_stack_with_no_layer": -0.453}, "r2SCAN": {"vacuum_step_hafnia_less_silica_eV": -2.411, "slab_gap_eV": 3.116, "highest_filled_state_shares": {"O": 0.71, "Si": 0.03, "Hf": 0.0, "Ta": 0.01, "Pb": 0.25}, "lowest_empty_state_shares": {"O": 0.39, "Si": 0.0, "Hf": 0.61, "Ta": 0.0, "Pb": 0.0}, "threshold_shift_V": 0.788, "largest_force_left_eV_per_angstrom": 0.048, "dopants": {"Pb": {"effective_coordination_number": 3.38, "oxygen_bond_angstrom": 2.334, "share_of_its_oxygens_on_Si": 0.64, "share_of_its_oxygens_on_Hf": 0.0}, "Ta": {"effective_coordination_number": 4.14, "oxygen_bond_angstrom": 1.886, "share_of_its_oxygens_on_Si": 0.22, "share_of_its_oxygens_on_Hf": 0.44}}, "Si_O_Si_bridges": 41, "oxygens_on_one_Si": 14, "O_O_bonds": 0}, "structure_from_the_learned_potentials": {"cell_angstrom": [10.5, 10.5, 30.0], "elements": "O Si O Si O O O Si Si Si Si O O O O O O O Si O O O O O O O O Si Si O O O Si Si Si Si O O O O O Si O Si Si O O Si O O O Si Si Si O O Si O O O O O O O O O O Si Si O O Si O O O O Hf O Hf O Hf O O O O O O O Hf O O O O Hf O Hf Hf Hf Hf Hf O O O O O O O O Hf Hf O O O O O O O O Hf Hf O O Hf O Hf O O Hf O Hf O Hf O O Hf O Hf O Hf Hf O Hf O O O Ta Pb O Pb O O Ta Pb Pb O O O Pb O Pb O O O", "tags": "1110001101110111100011001101110100101100111100011110000000010000010000011221121111111212211212212211222212111121112221121222222221121121221211221111111111111111111", "positions_angstrom": [[10.375, 3.557, 14.256], [5.497, 1.099, 16.997], [6.111, 3.022, 9.201], [8.991, 2.382, 6.58], [5.299, 9.043, 7.479], [9.316, 6.219, 5.494], [9.647, 6.118, 15.783], [10.318, 3.701, 12.678], [4.609, 7.704, 8.062], [2.235, 2.879, 11.403], [7.446, 2.709, 11.958], [1.974, 9.503, 9.863], [9.418, 9.768, 7.842], [0.186, 9.994, 12.522], [8.764, 3.648, 12.174], [1.65, 6.886, 10.361], [4.458, 5.026, 9.809], [3.86, 3.095, 8.367], [1.38, 1.75, 6.939], [6.755, 5.609, 5.487], [2.672, 1.372, 10.894], [4.15, 7.806, 9.639], [10.026, 8.776, 5.493], [5.055, 3.831, 6.228], [7.002, 1.844, 13.225], [7.79, 1.765, 10.636], [8.08, 2.36, 7.934], [5.893, 4.327, 10.135], [0.312, 6.253, 11.074], [10.129, 7.375, 12.057], [10.437, 7.407, 7.692], [0.703, 2.594, 11.894], [5.292, 5.45, 6.16], [2.692, 6.386, 6.511], [2.477, 0.529, 9.539], [8.342, 5.941, 9.12], [7.073, 5.423, 9.948], [9.749, 5.735, 9.938], [0.071, 2.704, 6.852], [8.96, 0.892, 5.876], [2.146, 3.945, 10.107], [2.74, 8.153, 10.457], [3.372, 4.776, 15.74], [9.743, 8.953, 11.75], [9.948, 10.167, 6.343], [8.339, 5.241, 7.679], [8.464, 3.611, 5.661], [7.177, 1.799, 9.138], [8.258, 9.099, 12.389], [3.068, 8.378, 12.014], [1.657, 3.294, 17.216], [4.161, 2.634, 6.845], [5.199, 0.071, 7.994], [8.218, 5.172, 6.06], [0.951, 0.298, 6.341], [2.693, 2.35, 6.174], [10.4, 7.28, 6.061], [2.547, 5.174, 7.604], [3.906, 0.121, 8.972], [9.962, 8.98, 10.138], [8.208, 7.57, 8.961], [5.4, 6.366, 7.527], [3.919, 6.022, 5.477], [6.625, 0.3, 8.702], [1.715, 1.569, 8.502], [0.536, 5.093, 12.164], [4.995, 1.237, 6.868], [9.597, 8.398, 8.691], [3.162, 4.442, 8.932], [3.12, 7.67, 7.405], [1.366, 6.71, 5.659], [2.441, 4.739, 17.021], [3.006, 5.007, 18.565], [1.822, 9.712, 24.519], [1.823, 6.214, 24.523], [7.603, 0.881, 19.061], [4.09, 4.543, 20.326], [1.82, 2.711, 24.519], [6.631, 9.642, 19.278], [0.113, 6.267, 20.908], [4.003, 1.186, 20.371], [0.343, 4.462, 19.123], [2.391, 0.624, 19.31], [5.433, 6.247, 20.774], [6.627, 2.27, 17.025], [4.227, 4.464, 22.51], [2.847, 2.897, 20.324], [9.476, 4.469, 22.508], [2.972, 7.962, 24.095], [5.06, 9.766, 20.704], [0.079, 9.699, 20.742], [9.48, 7.962, 22.51], [2.868, 6.17, 20.73], [2.969, 0.962, 24.092], [6.747, 0.964, 22.706], [1.388, 6.317, 19.271], [0.386, 9.712, 22.99], [5.637, 6.213, 22.994], [4.088, 7.816, 20.391], [9.177, 7.94, 20.42], [9.473, 0.968, 22.507], [1.502, 4.464, 22.705], [9.513, 9.716, 24.458], [9.511, 2.716, 24.459], [8.112, 6.179, 20.52], [9.514, 6.214, 24.465], [8.129, 2.771, 20.575], [2.457, 8.265, 19.348], [1.03, 9.643, 18.804], [9.277, 4.469, 20.39], [6.751, 4.465, 22.704], [6.864, 8.599, 14.984], [0.12, 2.595, 20.849], [4.258, 7.748, 15.639], [4.223, 0.963, 22.509], [7.074, 6.213, 24.522], [4.264, 9.714, 24.467], [4.495, 1.178, 15.783], [6.752, 2.832, 19.002], [8.218, 0.964, 24.091], [5.0, 1.295, 18.624], [4.264, 6.211, 24.463], [8.223, 7.963, 24.094], [1.506, 7.963, 22.703], [2.969, 4.461, 24.093], [7.07, 2.716, 24.52], [6.754, 7.962, 22.705], [5.633, 2.715, 22.993], [7.072, 9.712, 24.52], [9.146, 0.943, 20.426], [10.401, 0.996, 18.752], [5.634, 9.712, 22.994], [8.009, 4.461, 18.676], [8.008, 9.66, 20.813], [0.384, 2.714, 22.99], [6.603, 6.494, 16.918], [8.221, 4.464, 24.093], [1.498, 0.963, 22.703], [1.245, 2.529, 19.085], [0.386, 6.214, 22.994], [5.381, 2.713, 20.804], [6.749, 6.155, 18.927], [4.229, 7.969, 22.512], [4.26, 2.713, 24.462], [10.46, 7.792, 18.859], [0.419, 7.58, 15.871], [3.49, 6.306, 13.99], [5.502, 4.481, 18.899], [2.158, 9.789, 13.445], [5.271, 7.922, 18.734], [6.062, 10.014, 17.22], [5.828, 8.129, 16.423], [9.658, 3.953, 16.237], [8.24, 7.036, 13.909], [1.65, 7.476, 14.499], [1.429, 6.085, 17.1], [3.212, 3.308, 12.589], [4.796, 2.93, 14.229], [6.177, 3.745, 11.639], [8.397, 0.049, 14.116], [9.634, 8.524, 14.923], [0.998, 9.124, 16.899], [7.783, 8.076, 18.849]]}, "structure_after_r2SCAN": {"cell_angstrom": [10.5, 10.5, 30.0], "elements": "O Si O Si O O O Si Si Si Si O O O O O O O Si O O O O O O O O Si Si O O O Si Si Si Si O O O O O Si O Si Si O O Si O O O Si Si Si O O Si O O O O O O O O O O Si Si O O Si O O O O Hf O Hf O Hf O O O O O O O Hf O O O O Hf O Hf Hf Hf Hf Hf O O O O O O O O Hf Hf O O O O O O O O Hf Hf O O Hf O Hf O O Hf O Hf O Hf O O Hf O Hf O Hf Hf O Hf O O O Ta Pb O Pb O O Ta Pb Pb O O O Pb O Pb O O O", "tags": "1110001101110111100011001101110100101100111100011110000000010000010000011221121111111212211212212211222212111121112221121222222221121121221211221111111111111111111", "positions_angstrom": [[10.435, 3.298, 14.106], [5.281, 1.256, 16.61], [6.105, 3.026, 9.177], [8.991, 2.382, 6.58], [5.299, 9.043, 7.479], [9.316, 6.219, 5.494], [9.642, 6.036, 15.305], [10.273, 3.665, 12.572], [4.609, 7.704, 8.062], [2.135, 2.862, 11.308], [7.403, 2.737, 11.941], [1.955, 9.485, 9.794], [9.418, 9.768, 7.842], [0.16, 10.001, 12.498], [8.689, 3.721, 12.174], [1.646, 6.899, 10.446], [4.445, 5.033, 9.803], [3.86, 3.095, 8.367], [1.38, 1.75, 6.939], [6.755, 5.609, 5.487], [2.623, 1.341, 10.887], [4.141, 7.797, 9.637], [10.026, 8.776, 5.493], [5.055, 3.831, 6.228], [6.954, 1.877, 13.196], [7.78, 1.798, 10.632], [8.08, 2.36, 7.934], [5.883, 4.331, 10.101], [0.272, 6.256, 11.086], [10.016, 7.368, 12.024], [10.437, 7.407, 7.692], [0.562, 2.599, 11.65], [5.292, 5.45, 6.16], [2.692, 6.386, 6.511], [2.465, 0.513, 9.511], [8.342, 5.941, 9.12], [7.059, 5.431, 9.935], [9.748, 5.717, 9.932], [0.071, 2.704, 6.852], [8.96, 0.892, 5.876], [2.105, 3.951, 10.052], [2.732, 8.176, 10.433], [3.238, 4.911, 15.4], [9.722, 8.973, 11.714], [9.948, 10.167, 6.343], [8.339, 5.241, 7.679], [8.464, 3.611, 5.661], [7.175, 1.803, 9.129], [8.208, 9.156, 12.26], [3.099, 8.486, 11.97], [1.452, 3.464, 16.836], [4.161, 2.634, 6.845], [5.199, 0.071, 7.994], [8.218, 5.172, 6.06], [0.951, 0.298, 6.341], [2.693, 2.35, 6.174], [10.4, 7.28, 6.061], [2.547, 5.174, 7.604], [3.906, 0.121, 8.972], [10.005, 8.97, 10.12], [8.208, 7.57, 8.961], [5.4, 6.366, 7.527], [3.919, 6.022, 5.477], [6.625, 0.3, 8.702], [1.715, 1.569, 8.502], [0.502, 5.095, 12.181], [4.995, 1.237, 6.868], [9.597, 8.398, 8.691], [3.162, 4.442, 8.932], [3.12, 7.67, 7.405], [1.366, 6.71, 5.659], [2.274, 4.886, 16.644], [2.829, 5.151, 18.19], [1.609, 9.882, 24.092], [1.61, 6.384, 24.096], [7.437, 1.038, 18.625], [3.91, 4.702, 19.906], [1.607, 2.881, 24.092], [6.446, 9.813, 18.863], [-0.09, 6.455, 20.49], [3.806, 1.348, 19.956], [0.16, 4.629, 18.742], [2.212, 0.786, 18.891], [5.241, 6.414, 20.348], [6.413, 2.424, 16.615], [4.014, 4.634, 22.083], [2.664, 3.056, 19.915], [9.264, 4.64, 22.081], [2.76, 8.133, 23.668], [4.876, 9.928, 20.301], [-0.115, 9.858, 20.314], [9.267, 8.132, 22.083], [2.689, 6.334, 20.332], [2.756, 1.132, 23.665], [6.535, 1.135, 22.279], [1.216, 6.483, 18.886], [0.174, 9.882, 22.563], [5.425, 6.384, 22.567], [3.901, 7.984, 19.969], [8.989, 8.116, 19.98], [9.261, 1.138, 22.08], [1.289, 4.634, 22.278], [9.3, 9.886, 24.031], [9.298, 2.886, 24.032], [7.916, 6.359, 20.092], [9.302, 6.384, 24.038], [7.948, 2.93, 20.144], [2.261, 8.433, 18.965], [0.864, 9.801, 18.335], [9.072, 4.646, 19.959], [6.539, 4.635, 22.277], [6.586, 8.77, 14.592], [-0.069, 2.745, 20.431], [3.994, 7.927, 15.238], [4.01, 1.133, 22.082], [6.861, 6.383, 24.095], [4.051, 9.885, 24.04], [4.207, 1.36, 15.466], [6.564, 2.992, 18.583], [8.006, 1.134, 23.664], [4.826, 1.452, 18.24], [4.051, 6.381, 24.036], [8.01, 8.133, 23.666], [1.294, 8.133, 22.276], [2.757, 4.631, 23.666], [6.858, 2.886, 24.093], [6.541, 8.132, 22.278], [5.421, 2.885, 22.566], [6.86, 9.882, 24.093], [8.97, 1.098, 19.987], [10.226, 1.15, 18.32], [5.422, 9.883, 22.567], [7.815, 4.636, 18.261], [7.81, 9.829, 20.396], [0.171, 2.884, 22.563], [6.375, 6.661, 16.494], [8.008, 4.634, 23.666], [1.285, 1.133, 22.276], [1.067, 2.679, 18.685], [0.173, 6.385, 22.567], [5.194, 2.877, 20.389], [6.557, 6.316, 18.488], [4.016, 8.139, 22.085], [4.048, 2.883, 24.035], [10.273, 7.95, 18.411], [0.257, 7.627, 15.528], [3.27, 6.471, 13.544], [5.316, 4.639, 18.478], [2.174, 10.017, 13.336], [5.073, 8.102, 18.313], [5.848, 10.182, 16.812], [5.563, 8.298, 16.023], [9.491, 3.932, 15.902], [7.993, 7.1, 13.622], [1.444, 7.634, 14.142], [1.303, 6.256, 16.758], [3.032, 3.326, 12.536], [4.654, 3.18, 14.073], [6.123, 3.756, 11.613], [8.287, 0.1, 14.017], [9.309, 8.514, 14.804], [0.903, 9.254, 16.468], [7.593, 8.251, 18.419]]}, "run_times": ["melt and quench of 2 cells with the learned potential PET-MAD, 64 runs (163 atoms): 2,686 to 6,185 s each on 4 vCPUs (AMD EPYC).", "r²SCAN relaxation, 128 runs (163 atoms): 104 to 767 s each on 16 vCPUs (AMD EPYC, Intel Xeon).", "HSE06 single point, 4 runs (163 atoms): 394 to 766 s each on 16 vCPUs (AMD EPYC, Intel Xeon)."]}